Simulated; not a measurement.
{"formula": "KBaMnCl5", "space_group": "C2/c", "property": "refractive index and optical absorption", "method": {"name": "r²SCAN+U+rVV10 by independent particles, moved to HSE06's gap, without excitons, local fields, phonons or spin–orbit coupling", "program": "dft", "known_error": "We have no test on magnets, and in our tests on 54 other crystals with direct gaps over 1.2 eV, it missed the refractive index measured below the gap by 3% on average."}, "notes": ["In a magnet one shift for all transitions is crude, and those within an ion's own shell, which colour many such crystals, are missing.", "The onsets share the error of HSE06's gap. We have no test on such salts of divalent manganese, and in our tests on ten ionic halides without moments, to which it gave 4 to 6 eV, HSE06 was 1.1 to 2.6 eV narrower than the measured band gap.", "The remaining notes are on the crystal's structure and ground state.", "In our tests on five chlorides and bromides, the gap in r²SCAN with a U was up to 1.5 eV too narrow.", "r²SCAN+U+rVV10 can choose the wrong magnetic order, or give one to a crystal that really has none."], "caution": "The crystal's structure or ground state is in some doubt; see the notes after the results.", "structure": {"cell": {"a": 9.026, "b": 12.556, "c": 10.041, "beta": 108.9}, "sites": [["K", "4e", 0, 0.3641, 0.25], ["Ba", "4a", 0, 0, 0], ["Mn", "4e", 0, 0.6827, 0.25], ["Cl", "4e", 0, 0.123, 0.25], ["Cl", "8f", 0.1493, 0.2021, 0.6566], ["Cl", "8f", 0.1513, 0.43, 0.9353]], "relaxed_in": "r²SCAN+U+rVV10 (U = 1.7 eV on Mn)", "starting_structure": "a calculated one from the Alexandria database"}, "values": {"refractive_index_at_long_wavelengths": 1.6, "electronic_permittivity": 2.56, "refractive_index_at_589_nm": 1.62, "refractive_index_at_589_nm_by_polarisation": {"at 6° from a": 1.61, "nearly perpendicular to the ab plane": 1.62, "along b": 1.63}, "birefringence_at_long_wavelengths": 0.02, "birefringence_at_589_nm": 0.021, "abbe_number": 43, "onset_of_direct_absorption_at_1_per_μm_eV": 5.73, "onset_above_band_gap_eV": 0.17, "onset_of_direct_absorption_at_10_per_μm_eV": 6.68, "direct_absorption_at_589_nm_per_μm": 0, "efficiency_of_an_ideal_solar_cell_0.5_μm_thick_by_direct_absorption_percent": 0.0}, "ground_state": {"method": "r²SCAN+U+rVV10", "program": "dft", "energy_above_hull_meV_per_atom": 131, "magnetic_order": "ferromagnetic", "kind_of_order_is_decided_in_this_method": false}, "notes_on_the_results": {"notes": ["Every transition is moved up by 0.84 eV, which makes the least direct gap 5.56 eV, as in HSE06. That is also its band gap.", "The transition across r²SCAN+U+rVV10's least direct gap, at Γ, is allowed: its Kane energy 2|p|²/m is 1.06 eV, as a mean over polarisations. Another strong transition lies only 0.09 eV higher, and isn't counted.", "Some polarisation reaches 1 per μm at 5.63 eV, and at 5.79 eV all of them do, a spread of 0.16 eV. The first polarisation lies at 4° from a and the last along b, 90° apart.", "Up to 13 eV, the mean ε₂, smoothed by 0.1 eV, has peaks of 3.3 at 9.1 eV and 3.1 at 10.4 eV.", "The remaining notes are on the crystal's structure and ground state.", "The magnetic order is undecided, since the lowest states are too close to rank with confidence.", "The gap depends on the order: in r²SCAN+U+rVV10 and on the same k-points, another state, with opposed spins and no net moment, has a gap that is 0.22 eV wider."]}, "run_times": {"this_property": ["HSE06 single point with band energies (16 atoms, 12 k-points, bands at 4 k-points, spin-polarised): 66 s on 16 vCPUs (Intel Xeon).", "r²SCAN+U+rVV10 single point with independent-particle optics (16 atoms, 84 k-points, 187 bands, k·p interpolation between the k-points, spin-polarised): 90 s on 16 vCPUs (Intel Xeon).", "r²SCAN+U+rVV10 single point with independent-particle optics (16 atoms, 84 k-points, 1 k-point for the optics, 70 empty bands, spin-polarised): 32 s on 16 vCPUs (AMD EPYC).", "Together these used 50 vCPU-minutes."]}}